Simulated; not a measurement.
{"formula": "SrLa2Y", "space_group": "R3m", "property": "magnetic ground state among collinear orders", "method": {"name": "r²SCAN", "program": "dft", "known_error": "On metals with no moment on V to Ni or in an f shell in our tests, it told rightly whether a magnet has a net moment or is an antiferromagnet in 4 of 7, gave moments to 7 of 18 that have no magnetic order, and made weak magnets' moments several times too large. Its competing phases and elements may have used any of our builds. Put on one zero, their energies agreed within 0.13 meV per atom in nine of ten, but about one magnetic run in fifty ended in another state."}, "notes": ["The moments are spins alone, and a site's is that within a sphere whose radius is about 0.4 of its atom's shortest bond.", "A label such as La1 counts that element's sites, in the structure's order.", "The polarisation is averaged over about 0.1 eV.", "r²SCAN can give a metal moments that are too large, or that the real one lacks, and can choose the wrong order."], "caution": "Some of these results are doubtful; see the notes after them.", "values": {"magnetic_order": "ferromagnetic", "kind_of_order_is_decided_in_this_method": false, "net_moment_μB_per_formula_unit": 0.51, "magnetisation_T": 0.037, "site_moments_μB": {"Sr": 0.14, "La1": 0.3, "La2": -0.04, "Y": -0.06}, "spin_polarisation_at_fermi_level_percent": 1, "list_of_orders": [{"order": "parallel spins", "energy_meV_per_magnetic_atom": 0}, {"order": "parallel spins (0.1 μB on La)", "energy_meV_per_magnetic_atom": 0.1}, {"order": "spins opposed in all of the La1–La1 pairs at 12.91 Å", "energy_meV_per_magnetic_atom": 2.4}, {"order": "weak moments (0.1 μB on La)", "energy_meV_per_magnetic_atom": 32}]}, "structure": {"cell": {"a": 3.851, "c": 38.131}, "sites": [["Sr", "3a", 0, 0, 0], ["La", "3a", 0, 0, 0.2409], ["La", "3a", 0, 0, 0.4209], ["Y", "3a", 0, 0, 0.831]], "relaxed_in": "r²SCAN", "starting_structure": "a calculated one from the Alexandria database"}, "ground_state": {"method": "r²SCAN", "program": "dft", "energy_above_hull_meV_per_atom": 84}, "notes_on_the_results": {"notes": ["By their coarse meshes of k-points, the list's energies can be several meV off.", "The magnetic order is undecided, since the lowest states are too close to rank with confidence. One of them has opposed spins and no net moment, and the values are for another.", "This is the lowest state found from six collinear starts. The list's distances and energies, per magnetic atom, are from rougher runs with fewer k-points, on the structure relaxed from parallel spins. With the two compared states relaxed and with the full k-points, the best other state lies 0.5 meV per magnetic atom higher. The list leaves out the state without moments, which lies at +112. The atoms that count as magnetic here are half of the La."]}}